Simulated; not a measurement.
{"formula": "Bi4As3", "space_group": "R-3m", "property": "plasma frequency and Fermi velocity", "method": {"name": "r²SCAN+rVV10", "program": "The DFT code and BoltzTraP2 26.3.1", "known_error": "In our tests on 28 metals, its plasma frequencies missed the measured ones by 13% in the median and were mostly too high, most of all in the magnets Fe and FeSn, at 1.7 and 2.6 times the measured."}, "notes": ["BoltzTraP2 interpolated the bands from 765 irreducible k-points. The sums over the Fermi surface are at 300 K, without spin–orbit coupling. The plasma frequency is Drude's, unscreened. All electrons are taken to have one mean free path λ, which isn't calculated. Correlations that make electrons heavier are left out."], "values": {"plasma_frequency_eV": 7.19, "rms_fermi_velocity_1e5_m_per_s": 11.1, "resistivity_times_mean_free_path_1e-16_ohm_m2": 11.2, "lowest_plasma_frequency_eV": 6.83, "highest_plasma_frequency_eV": 7.88, "resistivity_times_mean_free_path_along_best_axis_1e-16_ohm_m2": 9.42, "resistivity_times_mean_free_path_along_worst_axis_1e-16_ohm_m2": 12.4}, "structure": {"cell": {"a": 4.047, "c": 40.966}, "sites": [["Bi", "6c", 0, 0, 0.1341], ["Bi", "6c", 0, 0, 0.2891], ["As", "3a", 0, 0, 0], ["As", "6c", 0, 0, 0.4264]], "relaxed_in": "r²SCAN+rVV10", "starting_structure": "a calculated one from the Open Quantum Materials Database"}, "ground_state": {"method": "r²SCAN+rVV10", "program": "dft", "energy_above_hull_meV_per_atom": 112, "magnetic_order": "none"}, "notes_on_the_results": {"notes": ["The plasma frequency is 6.83 eV in the ab plane and 7.88 along c, with a root mean square of 7.19. On their own k-mesh, these sums have 0.45 states per eV and atom at the Fermi level.", "The resistivity times λ is 12.4 × 10⁻¹⁶ Ω m² in the ab plane and 9.42 along c, with a harmonic mean of 11.2."]}, "run_times": {"this_property": ["r²SCAN+rVV10 single point with band energies (7 atoms, 256 k-points, bands at 49 k-points): 17 s on 4 vCPUs (Intel Xeon).", "r²SCAN+rVV10 single point with band energies, 6 runs (7 atoms, 256 k-points): from 9 s (bands at 111 k-points) to 27 s (bands at 320 k-points) on 16 vCPUs, summing to 94 s.", "BoltzTraP2, band interpolation and Boltzmann transport, 4 runs (7 atoms): from 9 s (4 bands, 49 irreducible k-points) to 18 s (5 bands, 765 irreducible k-points) on 4 vCPUs (AMD EPYC), summing to 54 s.", "Together these used 30 vCPU-minutes."]}}